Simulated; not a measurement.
{"formula": "RbAg2SbS4", "space_group": "P3_221", "property": "relaxed structure and ground state", "method": {"name": "r²SCAN+rVV10", "program": "dft", "spin_orbit_shift_from": {"band gap": "r²SCAN+rVV10+SOC", "formation energy": "r²SCAN+rVV10+SOC"}, "in_general": "The crystal is relaxed with density functional theory in a plane-wave PAW code, using r²SCAN+rVV10, with spin. That is r²SCAN, a meta-GGA functional, with the nonlocal rVV10 term for dispersion forces. DFT starts from a learned potential's guess (PET-MAD or PET-OMat) where that lies near the starting structure, and from the starting structure too where the guess goes far. A few collinear magnetic orders are tried wherever a moment survives, and the relaxation keeps the starting symmetry unless such an order lowers it. All this is at 0 K, for perfectly ordered crystals, without zero-point energy, spin–orbit coupling or a Hubbard U."}, "structure": {"cell": {"a": 6.617, "c": 16.616}, "sites": [["Rb", "3a", 0.4462, 0, "2/3"], ["Ag", "6c", 0.0952, 0.3912, 0.5719], ["Sb", "3b", 0.2795, 0, "1/6"], ["S", "6c", 0.0189, 0.4969, 0.948], ["S", "6c", 0.0948, 0.7605, 0.5071]], "relaxed_in": "r²SCAN+rVV10", "starting_structure": "a measured one from the Crystallography Open Database", "before_relaxation": {"space_group": "P3_221", "cell": {"a": 6.63, "c": 16.7}, "sites": [["Rb", "3a", 0.443, 0, "2/3"], ["Ag", "6c", 0.0979, 0.3807, 0.5705], ["Sb", "3b", 0.2782, 0, "1/6"], ["S", "6c", 0.0198, 0.4934, 0.9467], ["S", "6c", 0.0924, 0.7598, 0.5079]]}}, "values": {"volume_Å3_per_atom": 26.25, "density_g_per_cm3": 4.36, "formation_energy_eV_per_atom": -0.485, "cohesive_energy_eV_per_atom": 3.27, "band_gap_eV": 1.03, "least_direct_gap_eV": 1.15, "formation_energy_with_spin_orbit_eV_per_atom": -0.481, "band_gap_with_spin_orbit_eV": 1.02, "magnetic_order": "none"}, "measured": ["Measured at an unlisted temperature: a = 6.630 Å and c = 16.700 Å (Schimek et al., Journal of Solid State Chemistry, 1996; COD 1509707). The relaxed volume is 0.9% smaller. In the measured cell, the relaxed fractional coordinates put every atom within 0.09 Å of its measured place."], "notes_on_the_results": {"notes": ["Relaxed RbAg₂SbS₄: space group P3_221, 24 atoms in the primitive cell, 26.25 Å³ per atom, 4.36 g/cm³", "Neighbours: Rb has 8 S at 3.36 to 3.48 Å. Ag has 4 S at 2.48 to 2.70 Å [AgS₄, with angles of 92 to 144°]. Sb has 4 S (2 at 2.35 and 2 at 2.36 Å) [SbS₄ tetrahedron]. S1 has 1 Sb at 2.35 Å, 2 Ag at 2.49 and 2.70 Å and 2 Rb at 3.39 and 3.48 Å. S2 has 1 Sb at 2.36 Å, 2 Ag at 2.48 and 2.67 Å and 2 Rb at 3.36 and 3.43 Å. The shortest Ag–Sb distance is 3.78 Å and Rb–Ag 3.84 Å.", "DFT ends in this structure both from the starting structure and from a learned potential's guess.", "Formation energy: −0.485 eV per atom, from bcc Rb (space group Im-3m), fcc Ag (space group Fm-3m), rhombohedral Sb (space group R-3m) and orthorhombic S₈ (space group Fddd).", "Magnetism: no moments survive from a start with parallel spins.", "Band gap (r²SCAN+rVV10): 1.03 eV, indirect, from A to Γ. At their nearest, the two edges' k-points lie 0.19 Å⁻¹ apart. The least direct gap is 1.15 eV, at a point near k = (0, 0, 0.09). Here k is in the reciprocal axes of the conventional cell.", "Band gap in r²SCAN+rVV10, with spin–orbit coupling: 1.02 eV, against 1.03 eV without it. With it the least direct gap is 1.14 eV.", "In r²SCAN+rVV10 the coupling raises the formation energy by 0.004 eV per atom, to −0.481."]}, "run_times": {"this_calculation": ["r²SCAN+rVV10 single point, 3 runs (24 atoms): from 11 s (36 k-points, spin-polarised) to 19 s (72 k-points) on 16 vCPUs (AMD EPYC), summing to 42 s.", "r²SCAN+rVV10 single point (24 atoms, 9 k-points): 10 s on 4 vCPUs (Intel Xeon).", "r²SCAN+rVV10 relaxation, 2 runs (24 atoms): 7 s (9 k-points, 4 steps) and 23 s (36 k-points, 6 steps) on 16 vCPUs.", "r²SCAN+rVV10 single point with band energies, 5 runs (24 atoms, 36 k-points): from 8 s (bands at 4 k-points) to 30 s (bands at 33 k-points) on 16 vCPUs (AMD EPYC), summing to 89 s.", "r²SCAN+rVV10+SOC single point with band energies (24 atoms, 9 k-points, bands at 10 k-points): 21 s on 16 vCPUs (AMD EPYC).", "Together these used 49 vCPU-minutes."]}}